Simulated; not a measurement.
{"formula": "BaCuScTe2Se", "space_group": "Cmcm", "property": "electric field gradients and quadrupole couplings", "method": {"name": "r²SCAN+rVV10", "program": "dft", "known_error": "In our tests on 74 crystals, 83 quadrupole couplings of various elements lay typically 10% from the measured ones, and within 25% four times in five, though small ones can be far off."}, "notes": ["The gradients are for atoms at rest. Vzz is the tensor's principal value of largest size. A coupling is the size of eQVzz/h, for the isotope's tabulated quadrupole moment Q (Stone, IAEA, INDC(NDS)-0833, 2021).", "Spin–orbit coupling is left out, which can move the gradients at and beside Te. In our tests it moved some heavy elements' by next to nothing, and Bi's in Bi₂Se₃ by over half.", "The remaining notes are on the crystal's structure and ground state.", "r²SCAN+rVV10 puts Cu's and Ag's filled d levels too high, so such a compound's gap is typically 0.6 to 1.1 eV too narrow, and can close.", "With spin–orbit coupling a gap in r²SCAN+rVV10 is usually too narrow, so it needn't be nearer the real one than the gap without."], "values": {"sites": {"Ba": {"Vzz_1e21_V_per_m2": 2.16, "asymmetry": 0.19, "isotope": "137Ba", "quadrupole_coupling_size_MHz": 12.3, "highest_NQR_line_MHz": 6.21}, "Cu": {"Vzz_1e21_V_per_m2": -0.65, "asymmetry": 0.04, "Vzz_axis": "along a", "isotope": "63Cu", "quadrupole_coupling_size_MHz": 3.45, "highest_NQR_line_MHz": 1.73}, "Sc": {"Vzz_1e21_V_per_m2": 0.51, "asymmetry": 0.77, "isotope": "45Sc", "quadrupole_coupling_size_MHz": 2.74, "highest_NQR_line_MHz": 0.549}, "Te": {"Vzz_1e21_V_per_m2": 7.22, "asymmetry": 0.36}, "Se": {"Vzz_1e21_V_per_m2": 6.53, "asymmetry": 0.04}}}, "structure": {"cell": {"a": 4.225, "b": 14.522, "c": 10.556}, "sites": [["Ba", "4c", 0, 0.2656, 0.25], ["Cu", "4c", 0, 0.5277, 0.25], ["Sc", "4a", 0, 0, 0], ["Te", "8f", 0, 0.3652, 0.5535], ["Se", "4c", 0, 0.9393, 0.25]], "relaxed_in": "r²SCAN+rVV10", "starting_structure": "a calculated one from the Open Quantum Materials Database"}, "ground_state": {"method": "r²SCAN+rVV10", "program": "dft", "energy_above_hull_meV_per_atom": 4, "magnetic_order": "none"}, "notes_on_the_results": {"notes": ["By Löwdin's projections, Cu's d orbitals hold 9.81 electrons, and dxy + dx²−y² − (dxz + dyz)/2 − dz² is 0.00, with z along the axis of Vzz. These counts move charge from anions to cations, so they compare only between sites with like neighbours, and to about 0.03 electron. A positive imbalance makes Vzz more positive, but uneven p orbitals, which aren't counted, often outweigh it."]}, "run_times": {"this_property": ["r²SCAN+rVV10 single point with electric field gradients (12 atoms, 144 k-points): 37 s on 4 vCPUs (AMD EPYC).", "r²SCAN+rVV10 single point (12 atoms, 144 k-points): 51 s on 4 vCPUs (AMD EPYC).", "Together these used 5.9 vCPU-minutes."]}}